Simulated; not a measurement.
{"film": "amorphous Ga–Zn oxide (Ga:Zn = 1:2)", "defect": "one added H", "method": "Plane-wave PAW DFT in VASP 6.6.1, with the potentials In_d, Ga_d_GW, Zn, O and H, at 450 eV, in a periodic amorphous cell of about 72 metal atoms, made self-consistent at the one k-point (¼, ¼, ¼). Each run begins with a rough one in PBEsol, which in a charged cell gives a BRMIX warning, as it starts from neutral atoms. Every run is a single point at a structure that r²SCAN relaxed in our DFT code, in a cell that a learned potential had quenched. A defect's structure is a minimum from a search about one site. It needn't be the lowest there, nor its charge the stable one. The cell has one defect for about 100 O, and a uniform background cancels any charge. Its O are matched to the perfect film's by the least movement, which also names any vacant site, and a distance from the defect is from the nearest of that site and its H. The O K edge is the absorption of X-rays by one O's 1s electron, in the dipole approximation, as the mean of three polarisations. The cell is made self-consistent, without spin, with a whole 1s electron or half of one taken from that O and from the cell, in the meta-GGA r²SCAN or LAK. With that density held, the empty levels are found at four special k-points. A line's energy is its level, plus the cost in total energy of the whole hole in the same functional, plus one constant for each method, which puts crystalline ZnO's highest peak at 537.6 eV, the median of seven published spectra, which span 1.1 eV. Lines are Gaussians, 1 eV wide at half height, and there are no vibrations or excitations of a second electron. Everything is for 528 to 548 eV. The edge is where the cross-section first reaches 0.25 Mb, the mean energy is weighted by it, and a peak is a maximum that stands out by 3% of the highest. An initial-state shift is the depth of r²SCAN's 1s level with no hole, less the mean in the perfect cell. For that, the levels of the half of the atoms that lie furthest from the defect are aligned with the perfect cell's. The O is the hydroxyl's, or at a vacancy the one within 4 Å whose level the vacancy changes most, up or down. It's compared with the O at the same site of the perfect film. A film's spectrum would be the mean over all its O. The initial-state shifts aren't corrected for the charged defect's periodic images or background. In, Ga and Zn count as bonded to O within 2.65, 2.35 and 2.5 Å, and to H within 2.45, 2.2 and 2.25, and H to O within 1.3.", "film's_making": "The film is modelled by 7 cubic, periodic and stoichiometric cells of 156 atoms, with no surface and no hydrogen of their own. A learned potential cooled each from a melt, at 30 K/ps from 1,900 to 700 K, at no pressure. Most compositions were cooled more slowly, but those like this one then tend to crystallise. 1 more of this film's cells was dropped for beginning to crystallise. r²SCAN relaxed the cells to zero pressure, though a cube keeps a shear stress of about 1 GPa, and aged them: it put a vacancy (neutral, and +2) or a proton at each O, or a hydride beside each metal atom, relaxed, undid that and relaxed again, and kept any form that was over 0.04 eV lower with no O–O or metal–metal bond. A wider search can still find lower ones. A sputtered or ALD film isn't made so, and its structure may differ.", "known_errors": "At three sites in r²SCAN with a whole hole, a 3×3×3 mesh in place of the four k-points changed the cross-section by 1% on average, and moved the edge and peaks by at most 0.1 eV, though a faint peak can come or go. No larger cell was tried, and no second code has repeated a spectrum.", "lab_check": "Six measured peaks of crystalline β-Ga₂O₃, In₂O₃ and Mg(OH)₂ were compared with our nearest ones. On the scale that we had fixed beforehand, from the highest peaks of ZnO and MgO, r²SCAN's with a whole hole were 1.0 eV off on average, or 30% of the peaks' spacing, which misses our bar of 15%. That matched different peaks of MgO, so after seeing the spectra we set the scale here on ZnO alone. On it the miss is 0.5 eV (15%) with a whole hole in either functional, which is no fresh test. Half a hole does as well on the oxides, but gives no separate first peak in the hydroxide. The heights weren't checked, and we found no measured spectrum of a film like these or of a defect.", "series": "O K edges: added H atoms in amorphous Ga–Zn oxide (Ga:Zn = 1:2)", "cell": {"name": "cell 3, site 113", "atoms_with_no_defect": "Ga24 Zn48 O84", "side_Å": 12.61, "film's_density_g/cm³": 5.14}, "charge": "+1", "hydrogen_is": "a hydroxyl", "atoms_within_4_Å_of_the_defect_or_described_below,_by_their_numbers_in_this_cell,_xyz_in_Å": "H 156: 0.00 0.00 0.00; O 119: -0.44 0.70 0.53; O 144: 0.35 -1.61 -0.92; Zn 30: -2.22 -0.28 0.64; Zn 31: 0.43 0.34 2.35; Ga 18: -0.87 -0.89 -2.12; Zn 63: -0.89 2.20 -0.89; Zn 62: 1.95 -1.61 0.28; O 147: -0.50 0.95 -2.44; O 139: -2.41 -0.96 -1.12; O 149: 1.30 -1.45 2.14; O 83: -1.87 -1.33 2.21; O 132: 1.87 1.69 2.12; Zn 52: -0.36 -2.60 2.26; O 136: 3.56 -0.58 0.11; O 151: -0.16 3.59 0.39; Ga 13: 0.34 -3.53 -0.84; Zn 69: 3.33 1.20 0.88; Zn 66: 3.44 0.12 -1.66; O 99: 2.34 0.69 -3.08; Ga 23: 1.13 3.35 1.72; O 90: -0.61 -3.86 0.74; O 113: -3.77 0.97 0.88", "O": "atom 119", "is": "a hydroxyl's O", "neighbours_(and_how_many_O_each_metal_has)": "Zn at 2.04 Å (4 O), Zn at 2.05 Å (4 O), Zn at 2.12 Å (4 O); H at 0.979 Å", "from_the_defect_Å": 0.98, "in_the_perfect_film": "Zn at 1.90 Å (4 O), Zn at 1.90 Å (4 O), Zn at 1.91 Å (4 O)", "moved_from_there_Å": 0.17, "initial-state_shift_in_r²SCAN_eV": 1.13, "of_which_the_change_from_the_perfect_film_eV": 1.86, "absorption_in_the_perfect_film": {"cross-section_in_Mb_at_every_0.5_eV_from_528_eV": {"r²SCAN, whole hole": "0.00 0.00 0.00 0.00 0.00 0.02 0.10 0.26 0.45 0.57 0.60 0.67 0.79 0.84 0.79 0.77 0.82 0.89 0.84 0.72 0.65 0.64 0.61 0.58 0.57 0.49 0.43 0.45 0.49 0.49 0.43 0.37 0.33 0.35 0.36 0.34 0.33 0.34 0.37 0.37 0.37", "r²SCAN, half a hole": "0.00 0.00 0.00 0.01 0.03 0.08 0.19 0.32 0.43 0.48 0.53 0.64 0.75 0.80 0.82 0.80 0.88 1.05 1.07 0.94 0.83 0.76 0.71 0.76 0.74 0.62 0.58 0.61 0.63 0.59 0.51 0.44 0.44 0.43 0.41 0.38 0.38 0.40 0.41 0.41 0.41", "LAK, whole hole": "0.00 0.00 0.00 0.00 0.01 0.04 0.13 0.31 0.49 0.57 0.60 0.68 0.77 0.80 0.75 0.74 0.80 0.87 0.82 0.71 0.65 0.64 0.60 0.56 0.53 0.45 0.40 0.43 0.47 0.47 0.41 0.35 0.32 0.34 0.35 0.34 0.33 0.34 0.36 0.36 0.35"}, "peaks_in_eV_(and_Mb)": {"r²SCAN, whole hole": "534.4 (0.84), 536.6 (0.89), 542.2 (0.50)", "r²SCAN, half a hole": "536.8 (1.09), 539.7 (0.77), 541.9 (0.63)", "LAK, whole hole": "534.4 (0.80), 536.5 (0.87), 542.2 (0.48)"}, "edge_eV": {"r²SCAN, whole hole": 531.47, "r²SCAN, half a hole": 531.24, "LAK, whole hole": 531.35}, "mean_energy_eV": {"r²SCAN, whole hole": 538.54, "r²SCAN, half a hole": 538.79, "LAK, whole hole": 538.47}}, "absorption_with_the_defect": {"cross-section_in_Mb_at_every_0.5_eV_from_528_eV": {"r²SCAN, whole hole": "0.00 0.00 0.00 0.00 0.00 0.00 0.00 0.00 0.00 0.02 0.06 0.17 0.40 0.64 0.77 0.87 1.08 1.28 1.25 1.19 1.22 1.29 1.32 1.09 0.79 0.64 0.57 0.51 0.49 0.48 0.43 0.40 0.39 0.39 0.37 0.32 0.29 0.29 0.30 0.29 0.29", "r²SCAN, half a hole": "0.00 0.00 0.00 0.00 0.00 0.00 0.00 0.00 0.01 0.03 0.08 0.19 0.32 0.42 0.48 0.60 0.77 0.91 0.96 1.00 1.06 1.27 1.53 1.61 1.40 1.10 0.91 0.81 0.77 0.69 0.62 0.58 0.58 0.54 0.47 0.42 0.39 0.39 0.36 0.34 0.35", "LAK, whole hole": "0.00 0.00 0.00 0.00 0.00 0.00 0.00 0.00 0.00 0.02 0.07 0.17 0.39 0.63 0.78 0.89 1.08 1.22 1.21 1.18 1.21 1.25 1.28 1.11 0.80 0.63 0.58 0.51 0.46 0.46 0.43 0.39 0.38 0.38 0.36 0.31 0.29 0.28 0.29 0.29 0.29"}, "peaks_in_eV_(and_Mb)": {"r²SCAN, whole hole": "536.6 (1.30), 538.8 (1.33)", "r²SCAN, half a hole": "539.4 (1.62)", "LAK, whole hole": "536.7 (1.23), 538.9 (1.29)"}, "edge_eV": {"r²SCAN, whole hole": 533.7, "r²SCAN, half a hole": 533.72, "LAK, whole hole": 533.71}, "mean_energy_eV": {"r²SCAN, whole hole": 539.27, "r²SCAN, half a hole": 540.06, "LAK, whole hole": 539.25}}, "change_from_the_perfect_film_eV": {"edge": {"r²SCAN, whole hole": 2.23, "r²SCAN, half a hole": 2.48, "LAK, whole hole": 2.36}, "mean energy": {"r²SCAN, whole hole": 0.72, "r²SCAN, half a hole": 1.27, "LAK, whole hole": 0.78}}, "run_times": ["r²SCAN ground state, with core levels and field gradients, in VASP, 2 runs (156 to 157 atoms): 485 to 560 s each on 16 vCPUs (AMD EPYC).", "r²SCAN single point with a core hole, and its absorption at that density, in VASP, 2 runs (156 to 157 atoms): 1,662 to 2,351 s each on 16 vCPUs (AMD EPYC, Intel Xeon).", "r²SCAN single point with half a core hole, and its absorption at that density, in VASP, 2 runs (156 to 157 atoms): 1,711 to 1,988 s each on 16 vCPUs (AMD EPYC, Intel Xeon).", "LAK single point with a core hole, and its absorption at that density, in VASP, 2 runs (156 to 157 atoms): 1,804 to 2,147 s each on 16 vCPUs (AMD EPYC, Intel Xeon).", "LAK ground state, with core levels and field gradients, in VASP, 2 runs (156 to 157 atoms): 445 to 611 s each on 16 vCPUs (AMD EPYC, Intel Xeon)."]}